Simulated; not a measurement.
{"formula": "CdGa4As4S", "space_group": "R3m", "property": "phonon spectrum", "method": {"name": "harmonic phonons by finite displacements in r²SCAN", "program": "The DFT code for the forces and phonopy 4.13 for the dynamical matrices, with our own scripts for the force constants, their interpolation and the sums", "known_error": "In our tests of r²SCAN on insulators without moments, the highest optical frequency at Γ, without any longitudinal shift, was typically 1.3% from the measured one (91 crystals) and the entropy at 298 K 1.2% (62), with nine in ten within about 6 and 4%, but one soft polar mode was 30% too low. Those tests had phonopy's usual interpolation, and not this one, which hasn't been tested against measurement. It's least sure for the softest sound waves, which it can make too stiff or too soft, and so for the displacements, above all in layers, chains or molecules."}, "notes": ["The force constants are from frozen waves at 4 distinct wavevectors, on a superlattice that is at least 8 Å across.", "The LO–TO splitting is from Born charges and ε∞ found by perturbation theory with r²SCAN.", "The optical frequencies at Γ are without the shift of the longitudinal modes.", "On a superlattice under 10 Å across the displacements may be off by 5% or more, since it has few of the long waves on which they rest.", "The sums over the modes are given whether or not the crystal survives to each temperature, and leave out anharmonicity and thermal expansion.", "An instability between the calculated wavevectors could be missed, as could a weak one to a uniform strain.", "The Debye temperature is that of a Debye spectrum with the same mean frequency, and can lie far from the usual one, which rests on the sound waves.", "Wavevectors q are in the reciprocal axes of the conventional cell."], "structure": {"cell": {"a": 4.02, "c": 49.762}, "sites": [["Cd", "3a", 0, 0, 0], ["Ga", "3a", 0, 0, 0.1997], ["Ga", "3a", 0, 0, 0.4016], ["Ga", "3a", 0, 0, 0.5984], ["Ga", "3a", 0, 0, 0.8006], ["As", "3a", 0, 0, 0.0521], ["As", "3a", 0, 0, 0.2492], ["As", "3a", 0, 0, 0.4512], ["As", "3a", 0, 0, 0.8502], ["S", "3a", 0, 0, 0.6447]], "relaxed_in": "r²SCAN", "starting_structure": "a calculated one from the Materials Project"}, "values": {"has_imaginary_modes": false, "highest_frequency_cm-1": 369, "optical_frequencies_at_gamma_cm-1": [39, 39, 44, 44, 56, 56, 62, 62, 98, 106, 171, 192, 226, 227, 227, 249, 256, 256, 258, 258, 261, 261, 264, 265, 265, 269, 351], "highest_longitudinal_frequency_at_gamma_cm-1": 369, "frequencies_at_zone_boundary_cm-1": {"q = (0, 0, 3/2)": [22, 22, 27, 27, 48, 48, 52, 54, 56, 56, 62, 62, 138, 153, 201, 224, 227, 227, 252, 256, 256, 258, 258, 261, 261, 265, 265, 268, 279, 369], "q = (1/2, 0, 1/2)": [48, 57, 68, 74, 75, 80, 83, 89, 95, 99, 148, 178, 189, 202, 207, 227, 232, 233, 237, 239, 243, 249, 249, 249, 252, 255, 256, 257, 287, 329], "q = (0, 1/2, 1)": [49, 63, 68, 74, 75, 79, 80, 83, 96, 101, 150, 180, 186, 196, 212, 227, 233, 233, 236, 240, 243, 249, 249, 249, 252, 255, 256, 257, 287, 329]}, "dispersion_cm-1": {"(ζ, 0, 0)": {"ζ = 0": [0, 0, 0, 39, 39, 44, 44, 56, 56, 62, 62, 98, 106, 171, 192, 226, 227, 231, 249, 256, 256, 258, 258, 261, 262, 264, 265, 269, 287, 351], "ζ = 3/4*": [42, 51, 52, 60, 63, 71, 71, 75, 94, 108, 111, 128, 147, 163, 192, 214, 238, 238, 249, 251, 254, 254, 256, 257, 258, 261, 261, 269, 279, 331], "ζ = 3/2": [49, 63, 68, 74, 75, 79, 80, 83, 96, 101, 150, 180, 186, 196, 212, 227, 233, 233, 236, 240, 243, 249, 249, 249, 252, 255, 256, 257, 287, 329]}, "(ζ, ζ, 0)": {"ζ = 0": [0, 0, 0, 39, 39, 44, 44, 56, 56, 62, 62, 98, 106, 171, 192, 226, 227, 231, 249, 256, 256, 258, 258, 261, 262, 264, 265, 269, 287, 351], "ζ = 1/3*": [59, 70, 72, 81, 83, 91, 123, 123, 125, 128, 150, 178, 185, 189, 189, 219, 220, 220, 223, 231, 249, 250, 250, 252, 256, 257, 259, 269, 274, 329], "ζ = 1/2": [49, 63, 68, 74, 75, 79, 80, 83, 96, 101, 150, 180, 186, 196, 212, 227, 233, 233, 236, 240, 243, 249, 249, 249, 252, 255, 256, 257, 287, 329]}, "(0, 0, ζ)": {"ζ = 0": [0, 0, 0, 39, 39, 44, 44, 56, 56, 62, 62, 98, 106, 172, 192, 227, 227, 228, 250, 256, 256, 258, 258, 261, 261, 265, 265, 268, 279, 369], "ζ = 3/4*": [12, 12, 27, 34, 34, 46, 46, 56, 56, 62, 62, 78, 124, 164, 197, 226, 227, 227, 251, 256, 256, 258, 258, 261, 261, 265, 265, 268, 279, 369], "ζ = 3/2": [22, 22, 27, 27, 48, 48, 52, 54, 56, 56, 62, 62, 138, 153, 201, 224, 227, 227, 252, 256, 256, 258, 258, 261, 261, 265, 265, 268, 279, 369]}}, "density_of_states": {"bin_width_cm-1": 20, "percent_of_modes": [0, 1, 7, 11, 9, 5, 2, 3, 4, 5, 4, 8, 28, 6, 2, 0, 3, 0, 0]}, "mean_frequency_cm-1": 180, "mean_frequency_by_element_cm-1": {"Cd": 101, "Ga": 177, "As": 184, "S": 255}, "debye_temperature_of_the_mean_frequency_K": 346, "widest_gap_cm-1": 41, "branch_groups": [{"branches": 29, "range_cm-1": [0, 287], "kinetic_energy_percent": {"As": 41, "Ga": 41, "Cd": 10}}, {"branches": 1, "range_cm-1": [328, 369], "kinetic_energy_percent": {"S": 78, "Ga": 20}}], "zero_point_energy_meV_per_atom": 33.5, "vibrational_free_energy_meV_per_atom": {"50 K": 33, "100 K": 29, "200 K": 10, "298 K": -19, "600 K": -152, "1000 K": -387}, "vibrational_entropy_J_per_K_mol_atoms": {"50 K": 4.1, "100 K": 11.5, "200 K": 24.2, "298 K": 33.1, "600 K": 49.9, "1000 K": 62.5}, "isochoric_heat_capacity_J_per_K_mol_atoms": {"50 K": 7.1, "100 K": 14.7, "200 K": 21.3, "298 K": 23.2, "600 K": 24.5, "1000 K": 24.8}, "isochoric_specific_heat_at_298_K_J_per_g_K": 0.32, "mean_on_site_force_constant_N_per_m": {"Cd": 95, "Ga": 155, "As": 176, "S": 133}, "rms_displacement_along_one_axis_at_298_K_Å": {"Cd": 0.121, "Ga": 0.096, "As": 0.09, "S": 0.104}, "rms_displacement_along_one_axis_at_0_K_Å": {"Cd": 0.045, "Ga": 0.043, "As": 0.041, "S": 0.052}, "rms_displacement_by_axis_at_298_K_Å": {"Cd": {"c": 0.108, "perpendicular to c": 0.127}, "Ga": {"c": 0.097, "perpendicular to c": 0.096}, "As": {"c": 0.091, "perpendicular to c": 0.09}, "S": {"c": 0.092, "perpendicular to c": 0.11}}}, "ground_state": {"method": "r²SCAN", "program": "dft", "energy_above_hull_meV_per_atom": 7, "magnetic_order": "none"}, "notes_on_the_results": {"notes": ["For the interpolation, each force constant, apart from the dipoles' part, which is summed by Ewald's method, is shared among its pair's periodic images, with weights that fall as the seventh power of their distance, and the shares are then adjusted to meet Born and Huang's conditions of rotational invariance and zero stress. That leaves the modes at the superlattice's own wavevectors as they were calculated.", "The zone's boundary is listed only where a wave doubles the cell. The softest mode there has 48% of its kinetic energy on As and 46% on Ga, and moves the atoms mostly perpendicular to c.", "The dispersion's lines are in the reciprocal axes of the conventional cell, and run from Γ up to the wave that doubles the primitive cell. A point with * is interpolated, which is least sure for the lowest branches, and can make a real mode imaginary, or an imaginary one real. At ζ = 0 the longitudinal modes have their shift for that direction. On a superlattice under 10 Å across, a low mode with * can be off by half or more, as one was in our test of HfVGe.", "The remaining notes are on the crystal's structure and ground state.", "At its size, the gap in r²SCAN is typically 20 to 40% too narrow, by our tests, and can be under half the real one."]}, "run_times": {"this_property": ["r²SCAN single point (10 atoms, 200 k-points): 46 s on 4 vCPUs (AMD EPYC).", "r²SCAN single point, 70 runs: from 16 s (10 atoms, 200 k-points) to 1.9 min (20 atoms, 100 k-points) on 16 vCPUs, summing to 46 min.", "r²SCAN DFPT permittivity and Born charges with their ground state (10 atoms, 121 k-points, 484-point k-mesh for the density and further k-points of its own for the field's response): 2.8 min on 16 vCPUs (AMD EPYC).", "phonopy, phonon spectrum and thermal properties from given force constants (10 atoms): 2 s on 4 vCPUs (Intel Xeon).", "phonopy, phonon spectrum and thermal properties from given force constants (10 atoms): 15 s on 1 vCPU (Intel Xeon).", "phonopy, phonon density of states from given force constants (10 atoms): 5 s on 1 vCPU (Intel Xeon).", "phonopy, phonon dispersion from given force constants (10 atoms): 1 s on 1 vCPU (Intel Xeon).", "Together these used 13 vCPU-hours."]}}